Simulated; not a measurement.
{"property": "how strain changes a hop's barrier", "host": "In0.5Ga0.5As ordered in (001) planes", "formula": "InGaAs2", "defect": "Sb on a site of As paired with a vacancy of As", "symbol": "Sb_As–v_As", "method": "Plane-wave PAW DFT, in a supercell of 256 sites with one k-point away from Γ, Gaussian smearing of 0.01 eV and no symmetry, at 0 K and without vibrations, dispersion or spin–orbit coupling. The starts are the lowest form and the highest saddle of the lowest path for long-range travel that a search with elastic bands had found in r²SCAN, without strain and with an older build. That path keeps the vacancy within 5.8 Å of the guest. r²SCAN relaxed the atoms to 0.005 eV/Å without strain, and to 0.01 at each strain of the series. The saddle, to twice those forces, came from a minimum-mode search that tested its curvature and order once but not its ends, and was mostly followed by relaxations across that mode and our own Newton steps along it. HSE06 and PBEsol each moved the atoms again, without strain. Each method has its own lattice and elastic constants, and its cutoff's middle is 450 eV in r²SCAN, 390 eV in HSE06 and 390 eV in PBEsol. Each relaxed cell was searched for lower electronic states. A strained one starts from the unstrained structure and magnetic order, so another form may come lower under strain. Dipoles come from the stress less the perfect supercell's, averaged over the defect's own symmetry. Charged formation energies have Kumagai and Oba's correction, with r²SCAN's static permittivity and its slope in the strain. Their dipoles take the band edge's own slope, in place of the program's estimated offset. A barrier is a plain difference of energies.", "known_error": "This kind missed its check against measurements. The main methods missed five measured migration volumes, all small, by 93% of their mean size on average. Only one was in a host with a gap, germanium, where r²SCAN has the right sign but over twice the size. No saddle's anisotropy was checked. A migration volume can depend on the supercell's size, mostly in oxides and Ge. In r²SCAN a larger supercell changed 13 of 77 migration volumes by over 10% and 0.5 Å³, with a median of 19% among those. Ten of them were among the 32 in oxides, and two among the five in Ge.", "definitions": "Strain and stress are positive in tension. The conventional cell's a lies along x and its b in the plane of x and y, and tensors are listed as xx, yy, zz, yz, xz and xy. The elastic dipole is minus the formation energy's slope in the strain, with the atoms' chemical potentials fixed. The relaxation volume is that energy's slope in the pressure, where 1 Å³ is 6.24 meV/GPa. It's the crystal's change of volume at a fixed number of sites. An atom's listed neighbours are only its nearest, and may leave out bonds that are over about a tenth longer. So these volumes and the series leave out the new site that a vacancy's atom may take elsewhere, which its formation volume and enthalpy would include. This ordered cell's [1 0 0] is zinc blende's [1 1 0]. A charged defect's values depend on where its electrons go, and have the Fermi level tied to the valence band's top unless they name the conduction band. Where a strain splits either edge, dipoles and slopes take its mean. The barrier is the saddle's energy over the lowest form's, which needn't lie beside it, and leaves out the defect's formation. The migration dipole is the saddle's less the mean over the lowest form's orientations, and a positive migration volume means that pressure raises the barrier. Under biaxial strain the crystal is a film on the named plane with a free face, and under uniaxial stress a bar along the named direction with free sides, both by linear elasticity. Slopes are for the printed orientation under each equivalent plane or direction. The series takes at each sign the one that lowers the energy most, as if the defect could turn, and does so for the form and the saddle separately, so it gives the easiest copy of this hop, which needn't be enough for long-range travel. The barrier's slopes hold only while a strain splits the lowest form's orientations by less than kT.", "notes": ["Another saddle on the path lay within 0.15 eV of this one, and could become the highest under strain.", "Another path's top lay within 0.15 eV of this saddle, and could come lower under strain.", "This charge needn't be the stable one at a given Fermi level.", "At a biaxial strain of +2% in r²SCAN, the saddle may have changed its form, as an atom moved 0.46 Å."], "host_crystal": {"space_group": "P-4m2", "a_b_c_Å": {"r²SCAN": [4.153, 4.153, 5.922], "HSE06": [4.16, 4.16, 5.926], "PBEsol": [4.144, 4.144, 5.903]}, "volume_per_atom_Å3": {"r²SCAN": 25.54, "HSE06": 25.64, "PBEsol": 25.35}, "bulk_modulus_GPa": {"r²SCAN": 64, "HSE06": 64, "PBEsol": 61}, "elastic_constants_in_r²SCAN_GPa": {"C11": 118, "C12": 25, "C13": 48, "C33": 99, "C44": 46, "C66": 24}, "band_gap_eV": {"r²SCAN": 0.3, "HSE06": 0.61}, "gap_under_pressure_meV_per_GPa": {"r²SCAN": 96.0, "HSE06": 103.9}}, "lowest_form": {"charge": 1, "net_spin_μB": 0, "structure_in_r²SCAN": {"point_group_within_0.04_Å": "m", "in_words": "One Sb has 2 Ga at 2.64 Å and 2 In at 2.81 to 2.86 Å, and lies 0.32 Å from a site of As, which in the perfect crystal has 4 neighbours at a mean 2.55 Å. A site of As, which in the perfect crystal has 4 neighbours at a mean 2.55 Å, is empty, with 2 In at 2.06 to 2.21 Å and 2 Ga at 3.03 Å from its middle. The host's other largest moves are In by 0.71 Å, Ga by 0.55 Å, Ga by 0.55 Å and In by 0.48 Å.", "nearest_atoms_Å": ["Sb 0.00 -1.92 -0.04", "In 0.00 0.55 -1.50", "In 0.00 3.52 -1.49", "Ga -2.17 -2.22 1.42", "Ga 2.17 -2.22 1.42", "In 0.00 -4.24 -1.62", "Ga 2.55 1.92 1.68", "Ga -2.55 1.92 1.68"]}, "Bader_charges_and_volumes_in_r²SCAN": "Sb -0.45 e and 37.6 Å³; the perfect host's As -0.80 e and 30.9 Å³; the perfect host's Ga +0.78 e and 17.3 Å³; the perfect host's In +0.83 e and 22.9 Å³", "elastic_dipole_eV": {"r²SCAN": [8.8, -6.0, 1.2, -0.6, 0.0, 0.0], "HSE06": [9.1, -6.1, 1.6, -0.6, 0.0, 0.0]}, "relaxation_volume_Å3": {"r²SCAN": 3.3, "HSE06": 3.8}, "relaxation_volume_with_the_Fermi_level_at_the_conduction_band_Å3": {"r²SCAN": 18.7, "HSE06": 20.4}}, "saddle": {"charge": 1, "net_spin_μB": 0, "structure_in_r²SCAN": {"point_group_within_0.04_Å": "1", "in_words": "One Sb has 2 Ga at 2.60 to 2.64 Å, 1 In at 2.76 Å and 1 In at 2.92 Å, and lies 0.25 Å from a site of As, which in the perfect crystal has 4 neighbours at a mean 2.55 Å. One As lies between the sites, with 1 Ga at 2.36 Å and 2 In at 2.76 to 2.77 Å. A site of As, which in the perfect crystal has 4 neighbours at a mean 2.55 Å, is empty, with 2 In at 2.34 to 2.40 Å and 2 Ga at 2.90 to 3.01 Å from its middle. A site of As, which in the perfect crystal has 4 neighbours at a mean 2.55 Å, is empty, with 1 In at 2.13 Å, 1 Ga at 2.24 Å, 1 Ga at 2.62 Å and 1 In at 2.66 Å from its middle. The host's other largest moves are In by 0.56 Å, Ga by 0.52 Å, Ga by 0.49 Å and In by 0.36 Å.", "nearest_atoms_Å": ["Sb -1.61 0.10 2.29", "As 0.58 0.18 -0.40", "In -1.23 2.15 0.26", "Ga 0.35 3.88 -2.05", "In 2.26 -2.09 0.61", "Ga 0.59 0.04 -2.76", "In -1.28 -2.09 0.64", "Ga -3.75 -0.13 3.75", "Ga 0.60 -0.11 3.74", "In 2.60 1.72 0.70", "Ga 0.52 -4.74 -2.58"]}, "Bader_charges_and_volumes_in_r²SCAN": "Sb -0.43 e and 35.2 Å³; As -0.73 e and 29.6 Å³", "elastic_dipole_eV": {"r²SCAN": [-4.6, 3.9, 5.2, 1.9, 1.3, -2.2], "HSE06": [-3.3, 4.5, 6.1, 1.7, 1.2, -1.6]}, "relaxation_volume_Å3": {"r²SCAN": 3.6, "HSE06": 5.9}, "relaxation_volume_with_the_Fermi_level_at_the_conduction_band_Å3": {"r²SCAN": 18.9, "HSE06": 22.6}}, "hop": {"largest_moves_between_its_ends": "As by (0.0, -4.4, 0.0) Å and Ga by (0.0, -0.9, 0.0) Å", "barrier_eV": {"r²SCAN": 2.62, "HSE06": 2.7, "PBEsol": 2.2}, "migration_dipole_eV": {"r²SCAN": [-6.0, 2.6, 4.0, 1.9, 1.3, -2.2], "HSE06": [-4.7, 3.0, 4.5, 1.7, 1.2, -1.6], "PBEsol": [-6.4, 1.2, 2.9, 1.7, 1.3, -2.3]}, "migration_volume_Å3": {"r²SCAN": 0.3, "HSE06": 2.1, "PBEsol": -2.2}, "slopes_of_the_barrier": {"meV_per_%_of_biaxial_strain": {"(0 0 1)": {"r²SCAN": 73, "HSE06": 60, "PBEsol": 81}}, "meV_per_%_of_strain_under_uniaxial_stress": {"[1 0 0]": {"r²SCAN": 79, "HSE06": 69, "PBEsol": 79}, "[0 1 0]": {"r²SCAN": -8, "HSE06": -10, "PBEsol": -4}}}, "classical_rates_with_an_assumed_prefactor_of_1e13_per_s": {"at_400_°C": {"log10_of_hops_per_s": {"r²SCAN": -6.6, "HSE06": -7.2, "PBEsol": -3.5}, "factor_at_1_GPa_of_pressure": {"r²SCAN": 0.97, "HSE06": 0.79, "PBEsol": 1.3}, "range_of_the_methods_in_decades": 3.7}}}, "agreement_of_the_methods": "Each of the defect's volumes and slopes has 2 to 3 methods. Of the 8 that aren't close to zero, they differ on the sign of 1 (the migration volume), and their range is a median 21% of the largest size.", "series_in_r²SCAN": {"hydrostatic_pressure": {"volume_change_%": [-1.5, 0.0, 1.5], "pressure_GPa": [1.0, 0.0, -0.92], "lowest_form": {"mean_distance_from_Sb_to_its_2_nearest_Ga_Å": [2.623, 2.636, 2.649], "mean_distance_from_an_empty_site_of_As_to_its_neighbours_Å": [2.544, 2.583, 2.62]}, "saddle": {"mean_distance_from_Sb_to_its_2_nearest_Ga_Å": [2.614, 2.624, 2.637], "mean_distance_from_an_empty_site_of_As_to_its_neighbours_less_any_that_has_left_its_site_Å": [2.503, 2.538, 2.577]}, "barrier_eV": [2.614, 2.618, 2.61]}, "biaxial_strain_on_(0 0 1)": {"strain_%": [-2.0, -1.0, 0.0, 1.0, 2.0], "stress_GPa": [-2.09, -1.0, 0.0, 0.94, 1.8], "volume_change_per_unit_strain": 1.04, "lowest_form": {"mean_distance_from_Sb_to_its_2_nearest_Ga_Å": [2.617, 2.627, 2.636, 2.646, 2.656], "mean_distance_from_an_empty_site_of_As_to_its_neighbours_Å": [2.553, 2.568, 2.583, 2.598, 2.613]}, "saddle": {"mean_distance_from_Sb_to_its_2_nearest_Ga_Å": [2.604, 2.613, 2.624, 2.641, 2.658], "mean_distance_from_an_empty_site_of_As_to_its_neighbours_less_any_that_has_left_its_site_Å": [2.495, 2.514, 2.538, 2.579, 2.625]}, "barrier_eV": [2.441, 2.537, 2.618, 2.676, 2.689]}, "uniaxial_stress_along_[1 0 0]_unless_another_is_named": {"strain_%": [-1.0, 0.0, 1.0], "stress_GPa": [-0.98, 0.0, 0.93], "volume_change_per_unit_strain": 0.51, "lowest_form": {"direction": ["[0 1 0]", null, "[1 0 0]"], "mean_distance_from_Sb_to_its_2_nearest_Ga_Å": [2.636, 2.636, 2.646], "mean_distance_from_an_empty_site_of_As_to_its_neighbours_Å": [2.586, 2.583, 2.6]}, "saddle": {"direction": ["[1 0 0]", null, "[0 1 0]"], "mean_distance_from_Sb_to_its_2_nearest_Ga_Å": [2.614, 2.624, 2.625], "mean_distance_from_an_empty_site_of_As_to_its_neighbours_less_any_that_has_left_its_site_Å": [2.529, 2.538, 2.553]}, "barrier_eV": [2.609, 2.618, 2.684]}}, "run_times": ["r²SCAN relaxation and search for lower states of the perfect supercell, in the DFT code (256 atoms): 312 s on 32 vCPUs (AMD EPYC).", "r²SCAN relaxation and search for lower states, in the DFT code (255 atoms): 324 s on 32 vCPUs (AMD EPYC).", "r²SCAN relaxations and searches for lower states under strain of the perfect supercell, in the DFT code, 4 runs (256 atoms): 576 to 941 s each on 32 vCPUs (AMD EPYC).", "r²SCAN relaxations and searches for lower states under strain, in the DFT code (255 atoms): 6,198 s on 32 vCPUs (Intel Xeon).", "r²SCAN saddle search and search for lower states, in the DFT code (255 atoms): 7,172 s on 32 vCPUs (Intel Xeon).", "r²SCAN saddle searches and searches for lower states under strain, in the DFT code (255 atoms): 16,035 s on 32 vCPUs (Intel Xeon).", "HSE06 relaxation and search for lower states of the perfect supercell, in the DFT code (256 atoms): 104 s on one H200.", "HSE06 relaxation and search for lower states, in the DFT code (255 atoms): 106 s on one H100.", "HSE06 saddle search and search for lower states, in the DFT code (255 atoms): 139 s on one H100.", "PBEsol relaxation and search for lower states of the perfect supercell, in the DFT code (256 atoms): 207 s on 32 vCPUs (AMD EPYC).", "PBEsol relaxation and search for lower states, in the DFT code (255 atoms): 556 s on 32 vCPUs (AMD EPYC 9755).", "PBEsol saddle search and search for lower states, in the DFT code (255 atoms): 723 s on 32 vCPUs (AMD EPYC 9755)."]}